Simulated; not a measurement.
{"formula": "NaV2O4", "space_group": "Pmmn", "property": "dielectric response", "method": {"name": "r²SCAN+U (U = 1 eV on V) finite displacements for the vibrations and the Born charges, by forces and Berry phases, and HSE06 perturbation theory for the electronic permittivity, at 0 K, in its magnetic order", "program": "dft", "known_error": "In our tests of this method on magnetic insulators in which HSE06 gave a value, most of them with a U, the electronic permittivity was typically 5% from the measured one (12 crystals, whose mean errors reached 10%), and the static one typically 7% (15, many measured at room temperature, whose mean errors reached 21%)."}, "notes": ["Perturbation theory here doesn't take r²SCAN with spin, so the electronic permittivity is HSE06's, on the same structure.", "The indices and the reflectance, at normal incidence, hold well below the gap and above the vibrations, and the polarisability is by Clausius and Mossotti's relation. A single permittivity is a mean over directions, and the single index and the reflectance follow from the mean electronic permittivity. The principal indices are listed lowest first, and the birefringence is their spread.", "Tensors have x along a and y in the plane of a and b, and a Born tensor is that of the atom at its site's listed position, with a row for each direction of the field. An element's sites are numbered in the structure's order.", "The listed frequencies are harmonic, at Γ and transverse, with each degenerate set given once, and a negative one is imaginary. Stability away from Γ wasn't calculated.", "The remaining notes are on the crystal's structure and ground state.", "A real form can lie above another if it is made at high pressure or temperature. DFT can also misrank two forms, as r²SCAN puts rutile above anatase, and hcp Co above bcc.", "In our tests on oxides, the gap in r²SCAN with a U missed measured ones by 0.5 eV on average, and was about as often too wide as too narrow.", "r²SCAN+U can choose the wrong magnetic order, or give one to a crystal that really has none."], "caution": "Some of these results are doubtful; see the notes after them.", "values": {"static_permittivity": null, "electronic_permittivity": 4.85, "ionic_permittivity": null, "refractive_index": 2.2, "principal_refractive_indices": [1.593, 2.322, 2.575], "birefringence": 0.982, "reflectance_below_the_gap": 0.141, "electronic_polarisability_Å3_per_formula_unit": 11.2, "static_permittivity_tensor": null, "electronic_permittivity_tensor": [[5.39, 0, 0], [0, 2.54, 0], [0, 0, 6.63]], "born_charges_e": [{"site": "Na1", "mean": 1.15, "tensor": [[0.91, 0, 0], [0, 1.62, 0], [0, 0, 0.94]]}, {"site": "Na2", "mean": 1.19, "tensor": [[1.11, 0, 0], [0, 1.59, 0], [0, 0, 0.86]]}, {"site": "V1", "mean": 1.79, "tensor": [[2.26, -0.2, 3.55], [-0.22, 1.22, 0.24], [2.67, -0.41, 1.88]]}, {"site": "V2", "mean": 5.55, "tensor": [[6.26, 0, 0], [0, 1.67, 0.18], [0, -0.17, 8.71]]}, {"site": "O1", "mean": -1.59, "tensor": [[-2.54, 0, 0], [0, -1.14, -0.33], [0, 1.85, -1.11]]}, {"site": "O2", "mean": -2.8, "tensor": [[-2.86, 0, 0], [0, -1.07, 0.08], [0, 0.24, -4.46]]}, {"site": "O3", "mean": -2.06, "tensor": [[-2.07, -0.51, -0.25], [-0.07, -1.15, 0], [-1.34, 0.54, -2.96]]}], "infrared_active_frequencies_cm-1": [-40, 45, 96, 102, 129, 129, 141, 152, 179, 200, 223, 229, 241, 256, 269, 332, 333, 375, 375, 383, 392, 425, 429, 434, 449, 468, 477, 512, 516, 530, 546, 550, 564, 591, 651, 699], "permittivity_that_each_adds": null, "other_optical_frequencies_cm-1": [-48, 31, 91, 123, 145, 152, 166, 180, 206, 247, 255, 259, 259, 294, 357, 361, 362, 362, 380, 390, 398, 401, 409, 411, 418, 422, 424, 426, 433, 446, 458, 459, 464, 468, 501, 514, 518, 522, 531, 534, 538, 563, 574, 619, 622], "highest_polar_longitudinal_frequency_cm-1": 745}, "structure": {"origin_choice": 2, "cell": {"a": 5.981, "b": 11.267, "c": 4.948}, "sites": [["Na", "2a", 0.25, 0.25, 0.1561], ["Na", "2b", 0.25, 0.75, 0.4704], ["V", "4c", 0, 0, 0], ["V", "4e", 0.25, 0.01, 0.5168], ["O", "4e", 0.25, 0.0977, 0.8257], ["O", "4e", 0.25, 0.5824, 0.1808], ["O", "8g", 0.0058, 0.5929, 0.6631]], "relaxed_in": "r²SCAN+U (U = 1 eV on V)", "starting_structure": "a calculated one from the Materials Project"}, "ground_state": {"method": "r²SCAN+U", "program": "dft", "energy_above_hull_meV_per_atom": 35, "magnetic_order": "ferromagnetic", "kind_of_order_is_decided_in_this_method": false}, "notes_on_the_results": {"notes": ["The static permittivity is too unsure to count as a result. A vibration at Γ is imaginary, at 48i cm⁻¹, so in r²SCAN+U the crystal would distort, unless zero-point motion or heat holds it. The ions' response holds only at a minimum. Moving the atoms along the vibration at 48i cm⁻¹ would lower the space group to P2_12_12. From the electrons and the real vibrations alone, the static permittivity would be 17.6 along a, 4.88 along b and 41.1 along c, with a mean of 21.2. That leaves out a polar vibration that came out imaginary or at zero, so a real crystal's value may be far higher for a field along that vibration's dipole.", "The lowest optical vibration's kinetic energy is 78% V and 22% O, and the highest one's 67% O and 33% V.", "By site, the lowest vibration's kinetic energy is 55% V1 and 23% V2.", "Where the gap without exact exchange is narrow or closed, as it is here, HSE06's electronic permittivity can be far off.", "The structure's symmetry forbids piezoelectricity.", "A comparison in PBEsol, with a U of 2.4 eV on V, on the crystal relaxed again, gave no result. In PBEsol+U the least direct gap is only 0.26 eV, under our limit of 0.3 eV, below which the response to a field may not be converged. That relaxation, and any run in PBEsol with phonons or Berry phases, count in this record's times, but not in its values.", "The remaining notes are on the crystal's structure and ground state.", "Another structure of this formula, one from the Materials Project in space group Pnma, lies 35 meV per atom below the crystal.", "The magnetic order is undecided, since the lowest states are too close to rank with confidence.", "The gap depends on the order: in r²SCAN+U and on the same k-points, another state, with opposed spins and no net moment, has a gap that is 0.08 eV wider."]}, "run_times": {"this_property": ["r²SCAN+U finite-difference Γ-point phonons with their ground state (28 atoms, 120 k-points, spin-polarised): 33 min on 16 vCPUs (Intel Xeon).", "r²SCAN+U single point with Berry-phase polarisation, 11 runs (28 atoms, 224 k-points, spin-polarised): 1.7 to 5.6 min each on 4 vCPUs, summing to 45 min.", "r²SCAN+U single point with Berry-phase polarisation, 14 runs (28 atoms, 224 k-points, spin-polarised): 90 s to 6.8 min each on 16 vCPUs, summing to 52 min.", "r²SCAN+U single point with Berry-phase polarisation, 3 runs (28 atoms, 224 k-points, spin-polarised): 7 to 8 s each on one H100 GPU, summing to 23 s.", "HSE06 single point (28 atoms, 24 k-points, spin-polarised): 17 min on 16 vCPUs (Intel Xeon).", "HSE06 DFPT permittivity and Born charges with their ground state (28 atoms, 24 k-points, further k-points of its own for the field's response, spin-polarised): 11 min on 32 vCPUs (Intel Xeon).", "PBEsol+U single point (28 atoms, 24 k-points, spin-polarised): 11 s on 16 vCPUs (AMD EPYC).", "PBEsol+U single point, 3 runs (28 atoms, spin-polarised): from 15 s (24 k-points) to 51 s (128 k-points) on 4 vCPUs, summing to 1.8 min.", "PBEsol+U search for the lowest filling of the orbitals (28 atoms, 8 k-points, spin-polarised, light settings): 3.5 min on 4 vCPUs (AMD EPYC).", "PBEsol+U relaxation (28 atoms, 60 k-points, spin-polarised, 6 steps): 47 s on 4 vCPUs (Intel Xeon 6975P-C).", "PBEsol+U single point with band energies (28 atoms, 120 k-points, bands at 102 k-points, spin-polarised): 91 s on 4 vCPUs (Intel Xeon 6975P-C).", "PBEsol+U single point with band energies (28 atoms, 120 k-points, bands at 4 k-points, spin-polarised): 11 s on 16 vCPUs (AMD EPYC).", "Together these used 36 vCPU-hours and 23 s of an H100."]}}